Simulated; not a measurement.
{"material": "amorphous SiO₂/largely crystalline HfO₂ with an oxide layer of 75% Rb and 25% Nb", "family": "dipole layers between amorphous silica and largely crystalline hafnia", "design": {"dopant": "Nb", "codopant": "Rb", "share": 75}, "added_cations_1e14_per_cm2": {"Nb": 1.81, "Rb": 5.44}, "method": "Learned potentials made this structure. NEP89 quenched the two films, and PET-MAD relaxed them, and then, with every mass set to 25 u, melted the middle of the stack at 5000 K, held it at 3200 K for 4.5 ps, cooled it to 1400 K in 9 ps and then to 100 K, and relaxed it. r²SCAN at 500 eV (PAW, Γ point, dipole correction) then relaxed it for up to 12 steps, towards 0.12 eV/Å. Atoms tagged 0 stayed where the potentials put them, and those tagged 2 moved as one body. The undoped stacks' and crystalline oxides' values were calculated beforehand in the DFT code, with the same PAW files. A threshold shift is the vacuum step of a blank, which is the same stack with a layer of HfO₂, less this stack's.", "check_against_measurements": "This method missed its check: for six elements, differences between mean shifts were 0.32 V off, where 0.25 was allowed and predicting no change gives 0.44. That supports a large change's direction, and not its size. The other quantities are unchecked. No measured shift was compared for Nb. No measured shift was compared for Rb.", "limits": "There is no silicon channel, gate metal or fixed charge, and the layer was put at the interface by hand. The potentials have no explicit long-range electrostatics. PET-MAD's energies favour large dipoles more than r²SCAN's do, so it probably exaggerates differences between layers. The slab's free faces can set its gap. The melt's height is fixed by an assumed volume for each oxide, which the added thickness mostly repeats.", "note": "This is one small glass. Its step scatters from glass to glass by 0.6 to 1.2 V, depending on the layer, so only the mean of many is a prediction. A state's shares are as the DFT code divides it among the atoms, and another division would give other shares.", "zero_of_the_shifts": "The blank only adds HfO₂ to HfO₂, which should shift nothing, yet its vacuum step lies 0.26 ± 0.05 V from that of the stack with no layer, for an unknown cause. So the zero of these shifts is unsure by about that much, and those from the blank were mostly more negative than the measured ones.", "threshold_shift_of_all_cells_V": {"mean": -1.664, "standard_error": 0.115, "cells": 126, "mean_from_the_stack_with_no_layer": -1.396}, "r2SCAN": {"vacuum_step_hafnia_less_silica_eV": -1.7, "slab_gap_eV": 3.718, "highest_filled_state_shares": {"Si": 0.05, "O": 0.95, "Hf": 0.0, "Rb": 0.0, "Nb": 0.0}, "lowest_empty_state_shares": {"Si": 0.0, "O": 0.38, "Hf": 0.18, "Rb": 0.04, "Nb": 0.4}, "threshold_shift_V": 0.281, "largest_force_left_eV_per_angstrom": 0.105, "dopants": {"Nb": {"effective_coordination_number": 4.27, "oxygen_bond_angstrom": 1.889, "share_of_its_oxygens_on_Si": 0.1, "share_of_its_oxygens_on_Hf": 0.7}, "Rb": {"effective_coordination_number": 5.15, "oxygen_bond_angstrom": 2.888, "share_of_its_oxygens_on_Si": 0.48, "share_of_its_oxygens_on_Hf": 0.43}}, "Si_O_Si_bridges": 47, "oxygens_on_one_Si": 3, "O_O_bonds": 0}, "structure_from_the_learned_potentials": {"cell_angstrom": [10.5, 10.5, 30.0], "elements": "Si O O Si Si Si Si O O Si Si O Si O O O O O O Si O O Si O O O O Si O Si O Si O O O O O O Si O O O Si O Si O Si Si O Si O Si Si O O Si O O O O O O O Si O Si O O O O O O O O O Hf Hf Hf O O O Hf O Hf O Hf O Hf Hf Hf O O O Hf O O Hf Hf O O Hf Hf O O O Hf O O Hf O O Hf O O O O O Hf Hf O O Hf O O Hf O O Hf Hf O O O O O O O O O O O Hf O O O O O O Rb Nb Rb O O Rb Rb Rb O O O Rb Nb", "tags": "0001100000110101011101100110010111110111010011111000110111100100101010101212122222122221221121121121212111221112112121221122122221112112112111221111111111111111", "positions_angstrom": [[0.76, 0.581, 6.159], [4.452, 4.374, 8.325], [8.65, 3.185, 7.048], [3.629, 3.412, 12.395], [8.975, 5.759, 10.036], [4.683, 7.5, 6.859], [5.706, 1.906, 6.252], [0.191, 9.733, 6.866], [2.17, 0.05, 5.507], [8.631, 1.666, 6.459], [6.858, 10.16, 10.695], [4.371, 7.661, 10.865], [9.533, 9.768, 8.008], [1.487, 6.343, 14.662], [4.379, 6.017, 6.246], [10.328, 4.683, 13.501], [1.183, 1.844, 7.084], [1.115, 0.568, 11.13], [8.68, 5.566, 11.619], [8.194, 1.634, 12.145], [5.341, 3.475, 5.987], [5.818, 10.132, 9.431], [6.482, 3.165, 14.043], [3.704, 10.429, 7.762], [3.813, 7.754, 8.214], [3.35, 9.926, 11.797], [10.208, 6.793, 9.923], [9.352, 4.511, 7.652], [2.787, 3.875, 6.348], [1.296, 5.456, 13.33], [4.206, 8.718, 5.868], [8.919, 4.422, 12.708], [10.344, 10.025, 9.37], [7.641, 4.385, 13.752], [8.943, 3.044, 11.903], [7.286, 1.835, 13.504], [7.197, 1.58, 5.709], [5.999, 9.479, 11.921], [3.268, 4.31, 9.437], [8.324, 9.55, 10.592], [8.646, 0.603, 7.702], [3.854, 3.88, 10.876], [1.56, 3.396, 7.296], [2.054, 3.38, 8.841], [3.292, 7.359, 9.687], [2.559, 4.403, 13.177], [0.718, 7.522, 10.942], [2.697, 0.775, 11.203], [1.934, 8.137, 10.078], [7.62, 7.162, 8.007], [9.89, 1.242, 5.466], [4.726, 0.668, 8.792], [4.495, 8.804, 12.062], [3.01, 1.923, 12.382], [8.622, 8.436, 8.004], [10.05, 10.142, 10.986], [7.582, 6.519, 9.533], [3.696, 1.213, 9.948], [5.087, 3.468, 13.169], [9.582, 4.357, 9.248], [0.354, 4.46, 7.017], [0.038, 8.743, 11.748], [4.675, 0.869, 5.532], [4.265, 4.461, 6.701], [9.383, 0.562, 12.236], [3.661, 10.243, 6.137], [2.779, 5.825, 9.648], [8.454, 5.859, 7.423], [1.228, 6.439, 12.056], [5.608, 1.663, 7.869], [7.09, 1.262, 11.027], [6.298, 7.531, 7.12], [2.351, 4.98, 20.621], [6.563, 1.517, 24.532], [4.838, 8.488, 20.806], [5.125, 1.516, 23.006], [6.192, 1.594, 19.316], [10.38, 5.011, 23.002], [6.237, 10.265, 22.719], [9.008, 5.01, 24.47], [3.711, 6.771, 22.526], [10.375, 1.516, 23.003], [10.275, 6.749, 18.991], [5.122, 8.517, 23.012], [3.709, 10.269, 22.524], [7.71, 10.264, 24.104], [8.969, 3.256, 22.518], [3.469, 6.747, 20.357], [7.713, 6.764, 24.104], [7.713, 3.261, 24.102], [2.376, 1.466, 20.75], [0.911, 5.002, 17.032], [3.752, 8.521, 24.484], [0.901, 4.921, 19.138], [7.602, 5.01, 20.752], [8.963, 6.766, 22.519], [3.529, 10.198, 20.327], [8.811, 10.296, 20.43], [1.311, 8.516, 24.531], [10.104, 4.97, 20.822], [2.46, 6.766, 24.108], [8.752, 3.285, 20.418], [6.246, 3.264, 22.711], [10.133, 1.473, 20.869], [6.994, 8.719, 17.118], [3.489, 3.244, 20.415], [0.996, 3.264, 22.711], [6.568, 5.012, 24.532], [0.98, 1.508, 19.325], [10.117, 10.333, 18.765], [7.588, 8.621, 20.278], [2.462, 3.264, 24.105], [4.9, 3.244, 18.918], [9.97, 8.509, 17.038], [0.989, 6.766, 22.718], [2.248, 6.496, 18.637], [0.987, 10.267, 22.718], [8.828, 6.811, 20.366], [2.458, 10.267, 24.108], [9.004, 8.516, 24.474], [7.431, 6.567, 18.79], [6.098, 8.368, 18.977], [3.753, 1.516, 24.48], [3.718, 3.262, 22.522], [6.202, 4.988, 19.33], [6.238, 6.767, 22.72], [1.316, 5.013, 24.531], [10.374, 8.516, 23.004], [5.129, 5.013, 23.007], [6.17, 3.072, 15.573], [7.376, 3.309, 18.832], [2.338, 8.468, 20.275], [8.959, 10.266, 22.517], [4.87, 4.997, 20.871], [4.868, 1.506, 20.859], [6.564, 8.515, 24.534], [2.139, 3.134, 18.832], [5.074, 10.271, 18.906], [1.311, 1.519, 24.532], [7.574, 1.55, 20.774], [1.014, 8.545, 18.6], [10.128, 3.161, 18.904], [3.757, 5.015, 24.476], [9.003, 1.511, 24.477], [10.039, 8.592, 20.846], [7.683, 0.32, 18.618], [2.147, 10.43, 18.721], [8.851, 6.232, 16.365], [2.178, 6.352, 16.536], [8.941, 2.863, 16.332], [4.928, 6.702, 18.909], [3.79, 5.671, 16.32], [5.918, 10.229, 14.818], [5.422, 6.178, 14.237], [1.517, 9.289, 14.139], [2.037, 8.242, 16.872], [4.294, 8.32, 13.547], [8.675, 0.261, 15.764], [3.552, 2.935, 16.363], [8.612, 9.758, 17.208]]}, "structure_after_r2SCAN": {"cell_angstrom": [10.5, 10.5, 30.0], "elements": "Si O O Si Si Si Si O O Si Si O Si O O O O O O Si O O Si O O O O Si O Si O Si O O O O O O Si O O O Si O Si O Si Si O Si O Si Si O O Si O O O O O O O Si O Si O O O O O O O O O Hf Hf Hf O O O Hf O Hf O Hf O Hf Hf Hf O O O Hf O O Hf Hf O O Hf Hf O O O Hf O O Hf O O Hf O O O O O Hf Hf O O Hf O O Hf O O Hf Hf O O O O O O O O O O O Hf O O O O O O Rb Nb Rb O O Rb Rb Rb O O O Rb Nb", "tags": "0001100000110101011101100110010111110111010011111000110111100100101010101212122222122221221121121121212111221112112121221122122221112112112111221111111111111111", "positions_angstrom": [[0.76, 0.581, 6.159], [4.452, 4.374, 8.325], [8.65, 3.185, 7.048], [3.699, 3.33, 12.365], [8.977, 5.752, 10.03], [4.683, 7.5, 6.859], [5.706, 1.906, 6.252], [0.191, 9.733, 6.866], [2.17, 0.05, 5.507], [8.631, 1.666, 6.459], [6.874, 10.132, 10.653], [4.416, 7.63, 10.839], [9.533, 9.768, 8.008], [1.523, 6.14, 14.677], [4.379, 6.017, 6.246], [10.387, 4.559, 13.413], [1.183, 1.844, 7.084], [1.141, 0.52, 11.146], [8.686, 5.536, 11.615], [8.216, 1.584, 12.088], [5.341, 3.475, 5.987], [5.824, 10.115, 9.401], [6.547, 3.076, 14.026], [3.704, 10.429, 7.762], [3.813, 7.754, 8.214], [3.37, 9.855, 11.806], [10.226, 6.768, 9.926], [9.352, 4.511, 7.652], [2.787, 3.875, 6.348], [1.344, 5.348, 13.283], [4.206, 8.718, 5.868], [8.953, 4.351, 12.654], [10.35, 10.023, 9.366], [7.709, 4.293, 13.743], [8.934, 2.998, 11.812], [7.352, 1.752, 13.479], [7.197, 1.58, 5.709], [6.027, 9.46, 11.892], [3.283, 4.285, 9.44], [8.338, 9.52, 10.581], [8.646, 0.603, 7.702], [3.911, 3.796, 10.845], [1.56, 3.396, 7.296], [2.054, 3.38, 8.841], [3.311, 7.332, 9.687], [2.62, 4.338, 13.1], [0.738, 7.486, 10.946], [2.721, 0.708, 11.221], [1.956, 8.105, 10.09], [7.62, 7.162, 8.007], [9.89, 1.242, 5.466], [4.726, 0.668, 8.792], [4.543, 8.758, 12.042], [3.071, 1.849, 12.395], [8.622, 8.436, 8.004], [10.08, 10.104, 10.981], [7.589, 6.526, 9.536], [3.706, 1.172, 9.963], [5.151, 3.395, 13.16], [9.582, 4.357, 9.248], [0.354, 4.46, 7.017], [0.046, 8.703, 11.746], [4.675, 0.869, 5.532], [4.265, 4.461, 6.701], [9.4, 0.52, 12.218], [3.661, 10.243, 6.137], [2.805, 5.796, 9.69], [8.454, 5.859, 7.423], [1.253, 6.419, 12.08], [5.608, 1.663, 7.869], [7.102, 1.235, 10.98], [6.298, 7.531, 7.12], [2.484, 4.466, 20.57], [6.684, 0.986, 24.507], [4.983, 7.957, 20.776], [5.245, 0.984, 22.981], [6.339, 1.061, 19.317], [10.501, 4.48, 22.977], [6.358, 9.733, 22.694], [9.128, 4.478, 24.445], [3.832, 6.24, 22.502], [10.496, 0.984, 22.978], [10.387, 6.224, 18.96], [5.243, 7.986, 22.987], [3.83, 9.738, 22.499], [7.831, 9.733, 24.079], [9.09, 2.724, 22.494], [3.604, 6.235, 20.328], [7.834, 6.232, 24.079], [7.834, 2.729, 24.077], [2.503, 0.953, 20.742], [1.075, 4.52, 16.985], [3.872, 7.99, 24.459], [1.032, 4.415, 19.093], [7.731, 4.483, 20.73], [9.084, 6.234, 22.495], [3.681, 9.684, 20.304], [8.951, 9.773, 20.413], [1.432, 7.985, 24.506], [10.238, 4.444, 20.789], [2.581, 6.234, 24.084], [8.891, 2.76, 20.389], [6.367, 2.732, 22.686], [10.264, 0.952, 20.842], [7.173, 8.232, 17.087], [3.622, 2.728, 20.385], [1.117, 2.732, 22.686], [6.689, 4.48, 24.507], [1.128, 0.995, 19.315], [10.269, 9.8, 18.76], [7.728, 8.11, 20.213], [2.583, 2.732, 24.08], [5.038, 2.712, 18.904], [10.155, 8.011, 17.02], [1.11, 6.234, 22.693], [2.357, 6.027, 18.617], [1.108, 9.735, 22.693], [8.96, 6.287, 20.336], [2.579, 9.735, 24.083], [9.124, 7.984, 24.45], [7.555, 6.041, 18.763], [6.243, 7.826, 18.925], [3.874, 0.985, 24.455], [3.839, 2.731, 22.498], [6.341, 4.457, 19.313], [6.359, 6.235, 22.696], [1.437, 4.482, 24.506], [10.495, 7.985, 22.979], [5.25, 4.482, 22.982], [6.276, 2.94, 15.56], [7.518, 2.778, 18.824], [2.485, 7.962, 20.28], [9.08, 9.735, 22.492], [4.998, 4.472, 20.844], [4.991, 0.972, 20.836], [6.684, 7.983, 24.509], [2.279, 2.614, 18.808], [5.235, 9.742, 18.889], [1.431, 0.988, 24.508], [7.7, 1.02, 20.778], [1.182, 8.045, 18.584], [10.265, 2.645, 18.876], [3.877, 4.483, 24.451], [9.124, 0.979, 24.452], [10.157, 8.061, 20.838], [7.856, -0.157, 18.592], [2.302, 9.924, 18.713], [8.957, 5.772, 16.26], [2.286, 5.936, 16.506], [9.02, 2.418, 16.305], [5.048, 6.177, 18.87], [3.886, 5.266, 16.208], [6.197, 9.978, 14.749], [5.522, 6.115, 14.261], [1.626, 9.01, 14.153], [2.254, 7.821, 16.895], [4.379, 8.242, 13.522], [8.885, -0.206, 15.773], [3.682, 2.56, 16.326], [8.796, 9.264, 17.204]]}, "run_times": ["melt and quench of 2 cells with the learned potential PET-MAD, 64 runs (160 atoms): 2,134 to 6,205 s each on 4 vCPUs (AMD EPYC, Intel Xeon).", "r²SCAN relaxation, 126 runs (160 atoms): 122 to 906 s each on 16 vCPUs (AMD EPYC, Intel Xeon).", "HSE06 single point, 4 runs (160 atoms): 405 to 897 s each on 16 vCPUs (AMD EPYC, Intel Xeon)."]}